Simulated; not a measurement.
{"formula": "Al(OH)2Cl·2H2O", "space_group": "C2/c", "property": "spin–orbit splittings at the band edges", "method": {"name": "r²SCAN with spin–orbit coupling", "program": "dft", "known_error": "In our tests on 11 semiconductors with no atom heavier than tellurium, r²SCAN's split-off energies were typically 5% under the measured ones (in Carrier and Wei, arXiv:cond-mat/0403409), while its gaps are usually too narrow, and its spin splittings have had only one test against measurement (Sakano et al., arXiv:1205.3005)."}, "notes": ["The bands, and so the gap, were made self-consistent with spin–orbit coupling, with no atom moved.", "The crystal has an inversion, which with time reversal keeps every level twofold, so no band's spins are split.", "Coordinates of k are in the reciprocal axes of the conventional cell.", "The remaining notes are on the crystal's structure and ground state.", "The gap in r²SCAN+rVV10 is typically 20 to 30% too narrow, by our tests."], "values": {"r²SCAN_gap_without_the_coupling_eV": 5.92, "r²SCAN_gap_with_the_coupling_eV": 5.92, "valence_top_at": "near k = (0.75, 0, −0.4)", "conduction_bottom_at": "Γ", "valence_spin_splitting_meV": 0, "valence_spin_splitting_coefficient_α_eV_Å": 0, "conduction_spin_splitting_meV": 0, "conduction_spin_splitting_coefficient_α_eV_Å": 0}, "structure": {"cell": {"a": 8.731, "b": 13.146, "c": 5.123, "beta": 124.44}, "sites": [["Al", "4e", 0, 0.0506, 0.25], ["O", "8f", 0.1399, 0.0399, 0.6851], ["O", "8f", 0.1503, 0.1642, 0.2705], ["H", "8f", 0.0906, 0.2166, 0.1055], ["H", "8f", 0.2492, 0.0769, 0.8429], ["H", "8f", 0.268, 0.1502, 0.2961], ["Cl", "4e", 0, 0.6648, 0.25]], "relaxed_in": "r²SCAN+rVV10", "starting_structure": "a measured one from the Crystallography Open Database"}, "ground_state": {"method": "r²SCAN+rVV10", "program": "dft", "energy_above_hull_meV_per_atom": 8, "magnetic_order": "none"}, "notes_on_the_results": {"notes": ["Without the coupling, neither edge is a threefold level that lies clear of the other bands, so no split-off energy is given."]}, "run_times": {"this_property": ["r²SCAN single point (24 atoms, 45 k-points): 9 s on 4 vCPUs (AMD EPYC).", "r²SCAN single point (24 atoms, 160 k-points): 7 s on 16 vCPUs (AMD EPYC).", "r²SCAN single point with band energies (24 atoms, 45 k-points, bands at 97 k-points): 8 s on 16 vCPUs (AMD EPYC).", "r²SCAN single point with band energies (24 atoms, 45 k-points, bands at 12 k-points): 11 s on 4 vCPUs (AMD EPYC).", "r²SCAN+SOC single point with band energies (24 atoms, 45 k-points, with a search for the band edges over many further k-points): 11 s on 16 vCPUs (AMD EPYC).", "Together these used 8.3 vCPU-minutes."]}}